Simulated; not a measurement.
{"formula": "Sr4Pd5P5", "space_group": "Cmcm", "property": "orbital make-up of the electronic states", "method": {"name": "r²SCAN, with Löwdin's projections of the states", "program": "our DFT code", "known_error": "In our tests on 61 crystals, our DFT code and VASP agreed within 0.05 eV on a centre and 1 point on a share nine times in ten, but another choice of orbitals often changes a share by 10 to 60% of itself, and typically moves a centre by 0.1 eV, or by 0.3 for an early metal's d and 0.7 for a metal's p."}, "notes": ["Our DFT code projects the states on free atoms' orbitals, made orthogonal by Löwdin's method, and our own script averages over energy, so counts and shares are approximate.", "A shell's centre is the mean energy of the middle 80% of its filled states, over all its element's atoms, and its marks are the means around their 10% and 90% points. Its count includes its share of the bonds, so a formally empty shell has one too.", "Energies are from the Fermi level, and states are counted down to −12 eV, or −17 for P 3p. A shell may have gaps between its marks, so its centre is a mean and needn't be a level. Weight in a distant band can pull a mark far out, and the centre too.", "Densities of states are of both spins, and are converged to about 5%, except beside narrow peaks and in dips. Those at the Fermi level are averaged over about 0.1 eV, so beside a steep edge they take in its tail.", "The rest of the states lies in shells that aren't named, such as most elements' outer s, or in no orbital, as between the atoms. Most metals' empty p shells aren't projected on, so their neighbours' counts and shares take in part of that weight.", "The empty d shell of Sr is projected on for the shares, and not for the counts.", "The d shell of Sr is wide enough to take in part of the neighbours' states, so its weight at the Fermi level can be too high."], "structure": {"cell": {"a": 4.175, "b": 31.469, "c": 8.645}, "sites": [["Sr", "8f", 0, 0.1936, 0.0043], ["Sr", "8f", 0, 0.4208, -0.0006], ["Pd", "4a", 0, 0, 0], ["Pd", "4c", 0, 0.1183, 0.25], ["Pd", "4c", 0, 0.5, 0.25], ["Pd", "4c", 0, 0.7337, 0.25], ["Pd", "4c", 0, 0.8801, 0.25], ["P", "4c", 0, 0.0424, 0.25], ["P", "4c", 0, 0.2711, 0.25], ["P", "4c", 0, 0.3431, 0.25], ["P", "4c", 0, 0.6562, 0.25], ["P", "4c", 0, 0.9565, 0.25]], "relaxed_in": "r²SCAN", "starting_structure": "a measured one from the Crystallography Open Database"}, "values": {"filled_shells": {"Pd 4d": {"electrons_per_atom": 9.3, "centre_eV": -3.22, "lower_mark_eV": -5.0, "upper_mark_eV": -1.5}, "P 3p": {"electrons_per_atom": 4.1, "centre_eV": -3.34, "lower_mark_eV": -5.8, "upper_mark_eV": -0.6}}, "states_at_the_fermi_level_per_eV_per_atom": 0.35, "mean_states_per_eV_per_atom_in_ranges_from_the_fermi_level": {"−1.5 to 0 eV": 0.54, "−0.3 to 0 eV": 0.35, "0 to 0.3 eV": 0.28, "0 to 1.5 eV": 0.25}, "shares_at_the_fermi_level_percent": {"P 3p": 46, "Pd 4d": 28, "Sr 4d": 20, "the rest": 7}, "states_at_the_fermi_level_per_eV_per_atom_of_its_element": {"Sr 4d": 0.24, "Pd 4d": 0.27, "P 3p": 0.44}}, "ground_state": {"method": "r²SCAN", "program": "our DFT code", "energy_above_hull_meV_per_atom": 0, "magnetic_order": "none"}, "notes_on_the_results": {"notes": ["Within 1.5 eV of the Fermi level the density of states, per eV and atom and averaged over about 0.1 eV, is highest (0.71) at −0.60 eV. Within 1.5 eV of the Fermi level it is lowest (0.14) at +0.80 eV."]}, "run_times": {"this_property": ["Our DFT code, r²SCAN single point with density of states, 2 runs (28 atoms, 324 k-points, 2,048-point k-mesh for the density of states): 4.9 to 5.5 min each on 16 vCPUs (AMD EPYC).", "Of these, the runs added for the analysis of the shells (methods run: r²SCAN) used 78 vCPU-minutes.", "Of these, the runs added for the analysis of the Fermi level (methods run: r²SCAN) used 89 vCPU-minutes.", "A calculation may also rest on runs that weren't added for it."]}}